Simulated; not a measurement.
{"title": "A matched pair for the selective deposition of Cu: Cu(hfac)₂, with SiMe₃(NMe₂) as the inhibitor, on Cu(111) and on SiOCH", "precursor": "Cu(hfac)₂ [bis(hexafluoroacetylacetonato)copper]", "inhibitor": "SiMe₃(NMe₂) [(dimethylamino)trimethylsilane]", "co-reactant": "H₂ [hydrogen]", "series": ["Selective deposition: each precursor, after SiMe₃(NMe₂) [(dimethylamino)trimethylsilane], on two surfaces. The first is bare Cu(111), and the second is methylated amorphous SiO₂ (a model of SiOCH), with 2.8 Si–CH₃ and 1.4 OH per nm²"], "method": "Plane-wave PAW DFT, on periodic slabs. Learned potentials quenched any glass and proposed the poses and paths, and r²SCAN+rVV10 refined the lowest, so it gives the structures, bond lengths and charges. The other functionals' energies are single points on those structures, with hybrids only where the slab has a gap. A lower pose or path may exist, and only a few sorts of first reaction were searched. On a layer those were up to three sorts at what is left of the surface, and one attack on the inhibitor.", "known_errors": "Such calculations failed our test of whether they predict a measured selectivity. A kinetic rule, which we fixed beforehand, turned their energies into a call of growth on one surface, on the other, or with no selectivity. It was right for 22 of 50 published cases (44%), where always saying “no selectivity” is right for 25. Of the 25 selective cases it got 6 and had 3 backwards, and it called 9 of the other 25 selective. Where all the functionals agreed it was right for 19 of 38. On 24 further cases it got 11, as does that same guess. This tests the slabs, the energies and that rule together, and says nothing of any one energy's accuracy. The simpler comparisons of rates that are given here weren't tested themselves, and neither they nor the methods' agreement should be read as a forecast of whether or where a film grows. Each surface is one small, ideal patch, which is taken to stay as it is. A rate is that of the most reactive site that was found, however scarce, so a face with few such sites can seem as reactive as one with many. Steps, grain boundaries, dirt, later reactions, the precursor's decomposition in the gas and the growth of nuclei are left out, so a ratio of first steps' rates isn't a film's selectivity. This method's transition states missed our check against measurements: r²SCAN+rVV10 put 18 of 19, mostly of small molecules on silicon and metals, lower against the gas than experiments do, and was off by 0.38 eV on average (76% of their mean size, or 3.7 decades in a rate at 250 °C), and rev-vdW-DF2 by 0.30 eV (59%). A second check judged r²SCAN+rVV10's mean errors by pass marks that we fixed beforehand. Its measurements are mostly of small molecules, and its desorptions mostly of weakly bound ones, near 200 K. The 55 free-energy barriers to desorption from metals were 22% off, mostly too high, which passes, but is no better than guessing one value for all (rev-vdW-DF2 was 30% off, mostly too low, and misses). Without Au and Ag r²SCAN+rVV10's error is 32%, which would miss. The 31 on bare oxides and graphite were 18% off, which passes (rev-vdW-DF2 was 29% off, and misses). The 20 prefactors of desorption were 1.5 decades off, mostly too high, which only just passes, but is no better than guessing one value for all. The 16 free-energy barriers to a first reaction on metals were 26% off, mostly too low, which misses (rev-vdW-DF2 was 26% off, mostly too low, and misses). The 14 free-energy barriers to a layer's decomposition on metals were 51% off, mostly too high, which misses, and is no better than guessing one value for all (rev-vdW-DF2 was 50% off, and misses). The worst was four times too high, in a perfect layer that left its fragments no free site, and 3 more layers gave no value. The 10 chances that a precursor reacts at a collision were 4.2 decades off, too high in 8, which misses, and is no better than guessing one value for all (rev-vdW-DF2 was 4.0 decades off, too high in 8, and misses). About half of those references are our estimates from the dose that saturates a face, whereas the calculation is for its best site. The 12 chances that H₂ or CH₄ reacts at a collision with a metal were 1.6 decades off, too high in 12, which passes (rev-vdW-DF2 was 1.0 decades off, too high in 10, and passes). The 43 full layers' densities were 27% off, which misses. On metals the outcome was right for 42 of 43 molecules that react on heating, and 18 of 27 that leave whole, which misses. Another 5 of its slowest cases hadn't ended. No rate was checked for a precursor of Mo, Ru or Hf, on a native oxide, or for any precursor on a layer. The SiOCH slab may not be in its lowest form. ", "definitions": "Energies are electronic ones, in eV, with no zero-point term. A binding energy, a top and a reaction energy count from the surface and the molecule apart, and are negative where they lie lower. A reaction's top is its highest saddle, or what stands in for one, and its products may lie higher still. Its barrier is that top above the whole molecule's bound state, as it's given. No barrier was searched between that state and the gas or a path's start, so the desorption barrier is taken as the binding's size. A reaction's values are those of the site where its path was followed, and its product may lie lower at another. A table of the fastest reaction's rates takes each method's own fastest at each temperature. But on a layer each reaction's way in from the gas was followed too, and gives the top where it's the harder step. A layer's loss counts from the intact layer, with any co-reactant apart. It's that of one of the better-held molecules, so a weaker one may go sooner, and the last ones later. A method that has no value for it is given r²SCAN+rVV10's in the fates. Those and the uptakes are a freshly dosed layer's, before any co-reactant. A star marks what is bound to the surface, and ·H a molecule or ligand that has taken up a hydrogen.", "rates": {"about": "Rates are by transition-state theory, from each named method's energies on r²SCAN+rVV10's structures, with a value for each temperature. The spread is the range of the methods' logarithms. rev-vdW-DF2 and optB88-vdW are close kin, so their agreement shows little. Gases are ideal, with their translation, rigid rotation, symmetry number and spin. Calculated vibrations are r²SCAN+rVV10's harmonic ones, of the whole molecule and of the surface's light atoms that it engages. A small imaginary one counts as real, and any under 50 cm⁻¹ is raised to that. Estimated vibrations come from a rule of ours, which turns a gas's rigid motions into soft vibrations and is fitted to calculated ones, so their prefactors are only typical ones. On 919 calculated states, most of them outside that fit, it misses the free energy's thermal part by 12% on average (about 13-fold in a rate at 280 °C), and by far more with bulky ligands, so it's shifted to match a like calculated state where there is one. For a bulky precursor that is bonded or reacting on an insulator's layer, that shift instead comes from fits of ours to how tightly its structure is held, made on about 4,000 calculated states. With each face left out in turn, they miss those states' thermal part by 5% on average (about threefold in a rate at 250 °C). They're less sure in the most crowded states, and at a top that is no saddle. Every site is taken to cover 0.2 nm², to match the calculated one, to ignore its neighbours and to trap each molecule that strikes it while it's empty. Desorption follows from that by detailed balance. “At once” marks a constant over kT/h, about 10¹³ s⁻¹, where this theory fails and no spread is given. A reaction's rate is how fast an unreacted site is converted for good, if that were its only reaction. A product can fall back until its by-product leaves, or until a further step uses it up, which is assumed to take a second. Only the time that a site spends unreacted is counted, so a rate can exceed that step's. A layer's group that leaves as a molecule counts as lost only once it's in the gas. An H atom that splits off an arriving molecule on a metal is assumed not to return. The rate includes the wait for a molecule, so it can't exceed the collisions, and methods that all reach that limit may still differ on the barrier. Tunnelling, other conformers and a weakly bound molecule's free gliding are left out, so the spread isn't the whole error. These are single steps on an ideal face, and not rates of growth.", "celsius": [150, 250, 350], "pressures_Pa": {"precursor": 10, "inhibitor": 100, "co-reactant": 100}}, "surfaces": {"Cu(111)": {"is": "bare Cu(111)", "work_function_eV": {"r²SCAN+rVV10": 4.94}}, "SiOCH": {"is": "methylated amorphous SiO₂ (a model of SiOCH), with 2.8 Si–CH₃ and 1.4 OH per nm²", "note": "This is one patch of 1.5 nm² of one glass, whose sites differ from each other and from other patches'. It has strained small rings, and hollows about 5 Å deep. Its methyls are all on top, where a real low-k film also has them inside, and often pores.", "slab's_band_edges_from_the_vacuum_eV": {"r²SCAN+rVV10": {"highest_filled": -7.73, "lowest_empty": -1.43}, "HSE06-D3(BJ)": {"highest_filled": -8.56, "lowest_empty": -1.24}}}}, "precursor_on_the_clean_surfaces": {"Cu(111)": {"cell": "1.48 nm², 108 atoms before the gas, 3×3 k-points and 570 eV", "doubts": ["Some of these results are doubtful; see the notes after them."], "whole_molecule": {"held_by": "4 bonds between its Cu and the face's Cu and 2 bonds between its O and the face's Cu", "shortest_distances_Å": {"its Cu to the face's Cu": 2.39, "its O to the face's Cu": 2.12}, "its_most_stretched_bond": "Cu–O, by 26%", "bader_charge_of_the_bound_molecule_e": -0.99, "binding_energy_eV": {"r²SCAN+rVV10": -1.92, "rev-vdW-DF2": -1.36, "optB88-vdW": -1.8, "spread": "0.56 eV (29%)"}, "vibrations": "calculated", "desorption": {"log10_prefactor_per_second_at_250_C": 16.6, "log10_rate_constant_per_second": {"r²SCAN+rVV10": [-5.7, -1.5], "rev-vdW-DF2": [0.9, 3.9, 5.9], "optB88-vdW": [-4.3, -0.3, 2.4]}}}, "fastest_reaction_by_r²SCAN+rVV10_at_250_C": {"equation": "Cu(hfac)₂ → Cu(hfac)* + hfac*", "doubts": ["Some of these results are doubtful; see the notes after them."], "sort": "scission of its Cu–hfac bond", "lengths_at_its_top_Å": {"Cu–O, parting": 2.48}, "bader_charge_of_the_gas's_atoms_at_its_end_e": -1.17, "barrier_eV": {"r²SCAN+rVV10": 0.06, "rev-vdW-DF2": 0.03, "optB88-vdW": 0.05, "spread": "0.03 eV"}, "top_eV": {"r²SCAN+rVV10": -1.86, "rev-vdW-DF2": -1.33, "optB88-vdW": -1.76, "spread": "0.53 eV (28%)"}, "reaction_energy_eV": {"r²SCAN+rVV10": -2.2, "rev-vdW-DF2": -1.67, "optB88-vdW": -2.03, "spread": "0.53 eV (24%)"}, "vibrations": "calculated", "log10_prefactor_per_second_at_250_C": 11.8, "notes_on_the_results": {"doubts": ["By r²SCAN+rVV10 at 250 °C its product mostly falls back, so its rate rests on the assumed further step, and would be higher if that is quicker, as when its parts move apart on the metal or one of them desorbs.", "Its reaction energy is that of a lower form of the product, to which no way was calculated."]}}, "log10_rate_of_the_fastest_reaction_per_site_per_second": {"r²SCAN+rVV10": [2.0, 1.0], "rev-vdW-DF2": [2.4, 1.5, -0.7], "optB88-vdW": [1.0, 0.6]}, "notes_on_the_results": {"doubts": ["The bound molecule has a bond far longer than in the gas (Cu–O, by 26%), so it's only loosely called whole.", "The lowest pose, at -2.16 eV in r²SCAN+rVV10, has one of the molecule's own bonds open. It isn't taken as the bound molecule, as a reaction's path opens such a bond on its way. That can be easy, and a molecule that settles in that pose is held more firmly, and may face higher barriers, than is given."]}}, "SiOCH": {"cell": "2.90 nm², 218 atoms before the gas, 1×1 k-points and 570 eV", "whole_molecule": {"held_by": "1 hydrogen bond between its O and the face's H", "shortest_distances_Å": {"its O to the face's H": 2.1}, "bader_charge_of_the_bound_molecule_e": -0.05, "binding_energy_eV": {"r²SCAN+rVV10": -1.28, "rev-vdW-DF2": -0.99, "optB88-vdW": -1.5, "HSE06-D3(BJ)": -1.15, "ωB97M-V": -1.34, "spread": "0.51 eV (40%)"}, "vibrations": "calculated", "desorption": {"log10_prefactor_per_second_at_250_C": 18.9, "log10_rate_constant_per_second": {"r²SCAN+rVV10": [4.8, 7.5, 9.3], "rev-vdW-DF2": [8.3, 10.3, 11.7], "optB88-vdW": [2.2, 5.4, 7.5], "HSE06-D3(BJ)": [6.3, 8.7, 10.3], "ωB97M-V": [4.1, 7.0, 8.9], "spread": [6.1, 4.9, 4.2]}}}, "fastest_reaction_by_r²SCAN+rVV10_at_250_C": {"equation": "O–H* + Cu(hfac)₂ → O–Cu(hfac)* + Hhfac", "sort": "exchange of its hfac with the face's O–H", "lengths_at_its_top_Å": {"O–H, parting": 2.44, "H–O, forming": 0.98, "Cu–O, forming": 1.81}, "barrier_eV": {"r²SCAN+rVV10": 1.28, "rev-vdW-DF2": 1.15, "optB88-vdW": 1.25, "HSE06-D3(BJ)": 1.19, "ωB97M-V": 1.26, "spread": "0.13 eV (10%)"}, "top_eV": {"r²SCAN+rVV10": 0.0, "rev-vdW-DF2": 0.16, "optB88-vdW": -0.25, "HSE06-D3(BJ)": 0.03, "ωB97M-V": -0.08, "spread": "0.41 eV"}, "reaction_energy_with_the_by_product_in_the_gas_eV": {"r²SCAN+rVV10": 0.43, "rev-vdW-DF2": 0.38, "optB88-vdW": 0.11, "HSE06-D3(BJ)": 0.37, "ωB97M-V": 0.37, "spread": "0.32 eV (74%)"}, "vibrations": "calculated", "log10_prefactor_per_second_at_250_C": 12.7}, "log10_rate_of_the_fastest_reaction_per_site_per_second": {"r²SCAN+rVV10": [-3.5, -3.3, -3.1], "rev-vdW-DF2": [-5.4, -4.8, -4.4], "optB88-vdW": [-2.3, -0.8, -1.1], "HSE06-D3(BJ)": [-3.9, -3.6, -3.4], "ωB97M-V": [-2.8, -2.5, -2.5], "spread": [3.1, 4.0, 3.3]}}}, "inhibitor_on_the_clean_surfaces": {"Cu(111)": {"cell": "0.88 nm², 64 atoms before the gas, 4×4 k-points and 510 eV", "whole_molecule": {"held_by": "no bond or hydrogen bond, going by distances", "shortest_distances_Å": {"its N to the face's Cu": 2.36}, "its_most_stretched_bond": "Si–N, by 4%", "bader_charge_of_the_bound_molecule_e": 0.0, "binding_energy_eV": {"r²SCAN+rVV10": -0.93, "rev-vdW-DF2": -0.66, "optB88-vdW": -0.81, "spread": "0.27 eV (29%)"}, "vibrations": "calculated", "desorption": {"log10_prefactor_per_second_at_250_C": 18.0, "log10_rate_constant_per_second": {"r²SCAN+rVV10": [7.8, 9.7, 11.0], "rev-vdW-DF2": [11.0, 12.4, "at once"], "optB88-vdW": [9.2, 10.9, 12.0], "spread": [3.2, 2.7, null]}}}, "fastest_reaction_by_r²SCAN+rVV10_at_250_C": {"equation": "SiMe₃(NMe₂) → C₅H₁₄NSi* + H*, by C–H scission", "doubts": ["Some of these results are doubtful; see the notes after them."], "sort": "scission of one of its C–H bonds", "lengths_at_its_top_Å": {"C–H, parting": 2.1}, "bader_charge_of_the_gas's_atoms_at_its_end_e": -0.26, "barrier_eV": {"r²SCAN+rVV10": 0.96, "rev-vdW-DF2": 0.87, "optB88-vdW": 0.94, "spread": "0.09 eV (9%)"}, "top_eV": {"r²SCAN+rVV10": 0.03, "rev-vdW-DF2": 0.21, "optB88-vdW": 0.13, "spread": "0.18 eV"}, "reaction_energy_eV": {"r²SCAN+rVV10": -0.37, "rev-vdW-DF2": -0.09, "optB88-vdW": -0.17, "spread": "0.28 eV (76%)"}, "vibrations": "calculated", "log10_prefactor_per_second_at_250_C": 13.2, "notes_on_the_results": {"doubts": ["By r²SCAN+rVV10 at 250 °C its H could return within a second, so its rate holds only if that H is carried off."]}}, "log10_rate_of_the_fastest_reaction_per_site_per_second": {"r²SCAN+rVV10": [0.8, 0.7, 0.7], "rev-vdW-DF2": [-1.3, -1.0, -0.8], "optB88-vdW": [-0.3, -0.2, -0.1], "spread": [2.1, 1.7, 1.5]}, "other_reactions": [{"equation": "SiMe₃(NMe₂) → SiMe₃* + NMe₂*", "r²SCAN+rVV10": {"top_eV": 0.87, "reaction_energy_eV": -0.45}}]}, "SiOCH": {"cell": "1.45 nm², 109 atoms before the gas, 1×1 k-points and 540 eV", "whole_molecule": {"held_by": "1 hydrogen bond between its N and the face's H", "shortest_distances_Å": {"its N to the face's H": 1.68}, "bader_charge_of_the_bound_molecule_e": 0.08, "binding_energy_eV": {"r²SCAN+rVV10": -0.84, "rev-vdW-DF2": -0.79, "optB88-vdW": -0.98, "HSE06-D3(BJ)": -0.88, "ωB97M-V": -0.82, "spread": "0.19 eV (23%)"}, "vibrations": "calculated", "desorption": {"log10_prefactor_per_second_at_250_C": 18.2, "log10_rate_constant_per_second": {"r²SCAN+rVV10": [9.3, 11.0, 12.2], "rev-vdW-DF2": [9.9, 11.5, 12.6], "optB88-vdW": [7.6, 9.7, 11.0], "HSE06-D3(BJ)": [8.8, 10.6, 11.8], "ωB97M-V": [9.5, 11.2, 12.3], "spread": [2.3, 1.8, 1.6]}}}, "fastest_reaction_by_r²SCAN+rVV10_at_250_C": {"equation": "O–H* + SiMe₃(NMe₂) → O–SiMe₃* + HNMe₂", "sort": "exchange of its NMe₂ with the face's O–H", "lengths_at_its_top_Å": {"O–H, parting": 1.65, "H–N, forming": 1.05, "Si–O, forming": 2.31}, "barrier_eV": {"r²SCAN+rVV10": 0.56, "rev-vdW-DF2": 0.52, "optB88-vdW": 0.49, "HSE06-D3(BJ)": 0.58, "ωB97M-V": 0.5, "spread": "0.09 eV (16%)"}, "top_eV": {"r²SCAN+rVV10": -0.28, "rev-vdW-DF2": -0.27, "optB88-vdW": -0.49, "HSE06-D3(BJ)": -0.3, "ωB97M-V": -0.32, "spread": "0.22 eV (79%)"}, "reaction_energy_with_the_by_product_in_the_gas_eV": {"r²SCAN+rVV10": -1.0, "rev-vdW-DF2": -0.93, "optB88-vdW": -1.06, "HSE06-D3(BJ)": -1.07, "ωB97M-V": -1.02, "spread": "0.14 eV (14%)"}, "desorption_barrier_of_the_by_product_eV": {"r²SCAN+rVV10": 0.41, "rev-vdW-DF2": 0.4, "optB88-vdW": 0.57, "HSE06-D3(BJ)": 0.46, "ωB97M-V": 0.45, "spread": "0.17 eV (41%)"}, "vibrations": "calculated", "log10_prefactor_per_second_at_250_C": 11.9}, "log10_rate_of_the_fastest_reaction_per_site_per_second": {"r²SCAN+rVV10": [0.6, 0.3, 0.0], "rev-vdW-DF2": [0.5, 0.2, 0.0], "optB88-vdW": [3.0, 2.2, 1.7], "HSE06-D3(BJ)": [0.8, 0.4, 0.2], "ωB97M-V": [1.1, 0.6, 0.4], "spread": [2.5, 2.0, 1.7]}}}, "inhibitor_layers": {"Cu(111)": {"form": "a layer of SiC₅H₁₄N from SiMe₃(NMe₂), held by C–Cu bonds (SiMe₃(NMe₂) → SiC₅H₁₄N* + ½ H₂)", "height_Å": 6.2, "bonds_to_the_face": {"C–Cu": {"for_each_molecule": 1.5, "mean_Å": 2.17}, "N–Cu": {"for_each_molecule": 0.2, "mean_Å": 2.19}}, "share_of_the_face_hidden_from_above": 0.98, "widest_opening_from_above_Å": 0.5, "widest_opening_with_one_missing_Å": 5.2, "energy_of_adding_the_first_eV": {"r²SCAN+rVV10": -0.1, "rev-vdW-DF2": 0.21, "optB88-vdW": 0.15, "spread": "0.31 eV (310%)"}, "notes_on_the_results": {"doubts": ["By r²SCAN+rVV10 this form wouldn't be taken up in 100 s at 100 Pa and then stay for a second, between 100 and 300 °C, so the layer may not form.", "At 200 °C, with the inhibitor at 100 Pa and what it gives off at 0.1 Pa, this layer's free energy is about 2.2 eV a cell above that of the clean face, by r²SCAN+rVV10 and a lone molecule's thermal terms. So it would fill only with more of the inhibitor, or less of that gas."]}}, "SiOCH": {"form": "a layer of SiC₃H₉ from SiMe₃(NMe₂), held by Si–O bonds, in place of some of the face's H (SiMe₃(NMe₂) + H* → SiC₃H₉* + C₂H₇N)", "doubts": ["Some of these results are doubtful; see the notes after them."], "molecules_in_the_cell": 1, "molecules_per_nm2": 0.7, "height_Å": 3.1, "bonds_to_the_face": {"Si–O": {"for_each_molecule": 1.0, "mean_Å": 1.65}}, "share_of_the_face_hidden_from_above": 0.2, "widest_opening_from_above_Å": 10.4, "face's_protons_left_in_the_cell": {"O–H": 1}, "energy_of_adding_the_first_eV": {"r²SCAN+rVV10": -1.0, "rev-vdW-DF2": -0.94, "optB88-vdW": -1.09, "HSE06-D3(BJ)": -1.1, "ωB97M-V": -1.03, "spread": "0.16 eV (16%)"}, "loss_by_H₂": {"equation": "C₃H₉Si* + H₂ → C₃H₁₀Si + H*", "top_eV": {"r²SCAN+rVV10": 2.55, "rev-vdW-DF2": 2.48, "optB88-vdW": 2.53, "HSE06-D3(BJ)": 2.57, "ωB97M-V": 2.67, "spread": "0.19 eV (7%)"}, "reaction_energy_with_the_by_product_in_the_gas_eV": {"r²SCAN+rVV10": 1.37, "rev-vdW-DF2": 1.31, "optB88-vdW": 1.5, "HSE06-D3(BJ)": 1.38, "ωB97M-V": 1.38, "spread": "0.19 eV (14%)"}, "vibrations": "calculated", "log10_rate_per_molecule_per_second": {"r²SCAN+rVV10": [-27.3, -21.4, -17.4], "rev-vdW-DF2": [-26.5, -20.7, -16.8], "optB88-vdW": [-27.1, -21.2, -17.2], "HSE06-D3(BJ)": [-27.5, -21.5, -17.5], "ωB97M-V": [-28.8, -22.6, -18.4], "spread": [2.3, 1.9, 1.6]}}, "notes_on_the_results": {"doubts": ["The layer that we call full hides 20% of the face, not counting the face's own groups, and has an opening 10.4 Å wide. One more molecule can be added, and only our criterion on its energy stops the layer there."]}}}, "precursor_on_a_full_layer": {"Cu(111)": "It wasn't calculated, since this layer isn't shown to stay at any of these temperatures, by any of the methods.", "SiOCH": {"cell": "1.45 nm², with 121 atoms in the slab and its layer, 1×1 k-points and a cutoff of 570 eV", "doubts": ["Some of these results are doubtful; see the notes after them."], "whole_molecule": {"held_by": "no bond or hydrogen bond, going by distances", "shortest_distances_Å": {"its F to an inhibitor's H": 2.33}, "height_of_its_Cu_above_the_undisturbed_layer's_highest_heavy_atom_Å": -0.6, "bader_charge_of_the_bound_molecule_e": -0.05, "binding_energy_eV": {"r²SCAN+rVV10": -1.03, "rev-vdW-DF2": -0.77, "optB88-vdW": -1.35, "HSE06-D3(BJ)": -0.87, "ωB97M-V": -1.08, "spread": "0.58 eV (56%)"}, "vibrations": "estimated", "desorption": {"log10_prefactor_per_second_at_250_C": 18.5, "log10_rate_constant_per_second": {"r²SCAN+rVV10": [7.6, 9.7, 11.1], "rev-vdW-DF2": [10.7, 12.2, "at once"], "optB88-vdW": [3.7, 6.6, 8.5], "HSE06-D3(BJ)": [9.5, 11.2, 12.4], "ωB97M-V": [6.9, 9.1, 10.6], "spread": [7.0, 5.6, null]}}}, "fastest_reaction_by_r²SCAN+rVV10_at_250_C": {"equation": "O–H* + Cu(hfac)₂ → O–Cu(hfac)* + Hhfac", "sort": "exchange of its hfac with the face's O–H", "reaction_energy_with_the_by_product_in_the_gas_eV": {"r²SCAN+rVV10": 1.11, "rev-vdW-DF2": 1.12, "optB88-vdW": 0.96, "HSE06-D3(BJ)": 1.13, "ωB97M-V": 1.07, "spread": "0.17 eV (15%)"}, "vibrations": "estimated", "notes_on_the_results": {"doubts": ["Its energy rises all the way to its products, with no transition state.", "In the learned potential its products didn't keep the equation's bonds while they lay together on the surface, so only their energy apart is given."]}}, "log10_rate_of_the_fastest_reaction_per_site_per_second": {"r²SCAN+rVV10": [-9.4, -7.0, -5.3], "rev-vdW-DF2": [-9.5, -7.0, -5.4], "optB88-vdW": [-8.1, -5.5, -4.1], "HSE06-D3(BJ)": [-9.6, -7.2, -5.5], "ωB97M-V": [-8.9, -6.6, -5.0], "spread": [1.5, 1.7]}, "other_reactions": [{"equation": "O–[C₃H₉Si]* + Cu(hfac)₂ → O–Cu(hfac)* + [C₃H₉Si]hfac, where the inhibitor's group is in square brackets", "doubts": ["Some of these results are doubtful; see the notes after them."], "r²SCAN+rVV10": {"top_eV": 0.94, "reaction_energy_with_the_by_product_in_the_gas_eV": 1.31}, "notes_on_the_results": {"doubts": ["Its saddle wasn't followed down to the reactants and the products."]}}], "notes_on_the_results": {"doubts": ["The bound precursor comes within 2.9 Å of its periodic image, so its energy includes that contact."]}}}, "precursor_on_a_layer_with_one_molecule_missing": {"Cu(111)": "It wasn't calculated, since this layer isn't shown to stay at any of these temperatures, by any of the methods.", "SiOCH": "The cell holds one molecule, so this is the clean surface."}, "comparison": {"about": "These are calculated steps on ideal slabs, and no forecast of whether or where a film grows, even where the methods agree. A rule that we built on such steps called 22 of 50 published cases of selective deposition rightly (44%), where always saying “no selectivity” gets 25. What follows comes from the same states as the rates above. The precursor's uptake is how often an empty site gains it for at least a second. Where the bound molecule stays that long, every collision is assumed to count, less any that a calculated saddle before that state turns back. Otherwise it's the collisions times the chance of its likeliest reaction that leaves its central atom there. It has a range where a product can fall back or carry that atom off, or where the whole molecule, if it ignored its neighbours, would fill most sites but leaves within a second, as the further step that uses that state up takes a second or no time. Where r²SCAN+rVV10 has a by-product leave within that second, its calculated exit is the further step, and gives no range. By our own criterion the inhibitor stays where a lone molecule takes the layer's form within 100 s at 100 Pa, and then can't return to the gas within a second. A form that loses an H to a metal, or an acidic one to a bare metallic nitride's N or a metal's adsorbed O (whose hop to the metal is assumed), stays instead unless it's over 0.2 eV uphill in free energy, with that H adsorbed or gone as H₂ at 0.1 Pa, and always where we lack the H's energy. The layer is then taken to be complete, unless heat removes one of its molecules, or takes one over the top of a scission on a metal (other than a β hydrogen's), within a second, which may only thin it, and the precursor then has no rate. Nor has it where a form that wouldn't last crosses such a top, or loses one of two fragments other than H, sooner than it returns to the gas. Otherwise, where no form stays the surface is taken to be clean, though a few molecules may still break there, and where only another form does, whose layer wasn't calculated, the precursor has no rate. A layer is full by our own cut-off on what a further molecule gains, and a missing molecule's site is as it was before the inhibitor came. Further bonds, cross-links and reactions of a molecule's leftover ligands are left out, and only a few sorts of loss were searched. A form that has given off a by-product is assumed not to return, though on a hydroxylated oxide it might, by taking a neighbouring OH's proton.", "the_inhibitor's_fate": {"Cu(111)": {"r²SCAN+rVV10": ["doesn't stay", "doesn't stay", "doesn't stay"], "rev-vdW-DF2": ["doesn't stay", "doesn't stay", "doesn't stay"], "optB88-vdW": ["doesn't stay", "doesn't stay", "doesn't stay"]}, "SiOCH": {"note": "These leave out its decomposition, which has no calculated rate.", "r²SCAN+rVV10": ["stays", "stays", "stays"], "rev-vdW-DF2": ["stays", "stays", "stays"], "optB88-vdW": ["stays", "stays", "stays"], "HSE06-D3(BJ)": ["stays", "stays", "stays"], "ωB97M-V": ["stays", "stays", "stays"]}}, "log10_of_the_precursor's_uptake_on_Cu(111)_over_that_on_SiOCH": {"without the inhibitor": {"r²SCAN+rVV10": [7.5, 7.3, 6.6], "rev-vdW-DF2": [9.4, "6.6 to 8.8", "3.7 to 8.4"], "optB88-vdW": ["0.0 to 4.5", 4.8, "3.3 to 5.0"], "spread": [9.4, 4.0, 3.4]}}, "at_250_C": {"the inhibitor": "By r²SCAN+rVV10, on Cu(111) the inhibitor doesn't stay, and on SiOCH it stays. On SiOCH one more molecule would still lower the free energy, by about 0.4 eV, so a real layer may be denser, and may block better. On SiOCH the layer that we call full hides only 20% of the face, not counting any groups of the face's own. On SiOCH no rate is given for the layer's loss by heat.", "without the inhibitor": "By r²SCAN+rVV10, on Cu(111) the precursor binds by 1.9 eV and stays, and is assumed to be taken up at every collision, which is an upper limit, as any barrier on its way in is left out. On Cu(111) its bound state already has a bond far longer than in the gas, and so is partly reacted. On SiOCH the precursor is taken up by reacting (O–H* + Cu(hfac)₂ → O–Cu(hfac)* + Hhfac), at about 10^-3 s⁻¹. Its calculated uptake is at least tenfold faster on Cu(111) by all 3 methods."}}, "run_times": {"about": "Measured hours of all the calculations that this pair draws on, most of which other records share. A card is a GPU.", "programs": ["dft", "dft", "PET-MAD-S 1.6.0", "dft-python", "dft-python", "simple-dftd3 1.7"], "r²SCAN+rVV10": {"core_hours": 2261.57, "card_hours": 2.54}, "rev-vdW-DF2": {"core_hours": 139.18}, "optB88-vdW": {"core_hours": 128.32}, "HSE06-D3(BJ)": {"core_hours": 57.12, "card_hours": 0.09}, "ωB97M-V": {"core_hours": 156.26, "card_hours": 0.19}, "searches, and other runs": {"core_hours": 504.9, "card_hours": 0.15}}}